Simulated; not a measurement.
{"step": "(CH3)2NNH2* → N(CH3)2* + NH2*", "covered_by": "Cl*, 6 in the cell, or 6.0 a nm²", "face": "Rh(111)", "about": "Part of a network of reactions for the thermal atomic layer deposition of Rh on itself. The slab was cut from the crystal at rev-vdW-DF2's lattice (a = 3.811 Å), and is 6.6 Å thick, with its lowest 50% of atoms held. In rev-vdW-DF2's tests of this slab with Cl, CO and an adatom, a finer k-mesh than the energies' moved an energy of adsorption by up to 0.01 eV (0.6%), a wider cell (where the site was the same) by 0.04 eV (2.1%), and more held layers by 0.06 eV (3.0%), where the percentages are of those energies' mean size. The clean slab has no moment in rev-vdW-DF2, but r²SCAN+rVV10 has a magnetic state that is 3 meV an atom lower, which isn't used.", "method": "Plane-wave PAW DFT in our DFT code. rev-vdW-DF2 made the structures and vibrations, from starts that learned potentials proposed, and r²SCAN+rVV10, optB88-vdW and RPBE are single points on those structures. optB88-vdW is close kin to rev-vdW-DF2, so their agreement shows little. RPBE has no dispersion, so it binds large fragments too weakly, to the slab and to each other. A star marks what is adsorbed. Energies are electronic, with no zero-point energy unless they say so. PET-MAD ran with D3 dispersion. The slab is Rh64, with its lowest 32 atoms held, in a cell of 1.01 nm² by 25 Å, with a dipole correction. Its k-mesh is 2×2 shifted for structures and 3×3 shifted for energies, which are extrapolated from a Gaussian smearing of 0.2 eV. Each energy had a search for lower electronic states. rev-vdW-DF2's also tested for a magnet, and the other methods have spin only where it found one. In a bond or a structure the slab's atoms are marked (s) and the layer's (l), and z is from the slab's highest atom under the layer alone. Atoms count as bonded within 1.22 times the sum of their covalent radii plus 0.1 Å, and hollows of different stacking aren't told apart. Wavenumbers are with the slab held still, so by the reduced mass the stretch of a bond to one of its atoms is too low, by up to about half where that atom is much the lighter. The layer is held still too, so the stretch of a heavy atom's bond to one of its light atoms can be several times too low. The layer's copies are spectators, and whatever the equation names is added to them. Every structure has that same count, which stay whole on the slab but are arranged anew, and its energy is taken against the layer alone, as its own search arranged it, which needn't be the lowest way. What is added can squeeze the spectators into the rest of a small cell, which can cost more than on a wide face at this coverage. Only a metal atom that is added, bare or in a complex, may bond to spectators, and not if one of its ligands is their like. Any other bond to one counts as another species, and so as another step. Whether such a layer would form, or last at a process's temperature, isn't tested here. Each reactant and product is at its lowest found, in a cell of its own with the whole layer.", "the_layer_alone_in_rev-vdW-DF2": {"copies_by_their_bonds": {"Cl to 3 Rh": 4, "Cl to 2 Rh": 2}}, "search": "The learned potential PET-MAD began 18 scans and 40 guesses with the bonds half made, tried tops in 64 further arrangements of the spectators, and refined the lowest. DFT tried 3 of its lowest paths, and a lower one may exist. Moves between sites, of the spectators too, are taken to be faster than the step.", "known_errors": ["Against 15 barriers of small molecules on Ru, Rh, Ir and NiAl, derived from measurements (three are those of functionals that match molecular beams, one of them RPBE), the mean absolute error was 0.41 eV (46% of the mean size) in rev-vdW-DF2, 0.50 (55%) in r²SCAN+rVV10, 0.35 (39%) in optB88-vdW and 0.16 (18%) in RPBE. On average rev-vdW-DF2 put the 7 from the gas 0.56 eV (77%) too low, the 5 splittings on the surface 0.29 eV (31%) too low and the 3 recombinations 0.28 eV (22%) too high. In rev-vdW-DF2, 29 differences between them of over 0.2 eV (0.87 on average) were 58% off, and 86% had the right sign. So rev-vdW-DF2 missed our pass mark (0.2 eV and 25%, with differences under 50% off and 85% right in sign). RPBE met it. Trends between faces are barely tested. No measured case had a halogen, a precursor or a large ligand, or was on Mo or a silicide.", "That check is of clean faces. Among spectators only two values were checked, water's binding among O on Ru and CO's barrier to burning among O on Rh (with 0.44 of a layer, against the measured 0.5), and the mean absolute error was 0.18 eV (20% of the mean size) in rev-vdW-DF2, 0.33 (37%) in r²SCAN+rVV10, 0.18 (21%) in optB88-vdW and 0.27 (30%) in RPBE. These are too few for a pass.", "A lower arrangement may exist. A fragment that is no step's reactant has seldom had such a start.", "Of 161 random states and tops on covered faces, a search twice as long from another seed found one lower by over 0.1 eV for 29 (18%), by 1.12 eV at most, and only a higher one for 25. It found one for 1 of the 2 that had none.", "In 14 random cases with no spin in the narrower cells, VASP's r²SCAN+rVV10 gave the saddles' heights over their two ends within 0.008 eV of this program's on average (1.0% of their mean size), and 0.04 eV at worst."], "outcome": "The top is a saddle that was converged on DFT's forces, with a negative curvature along its mode. DFT relaxations from its two sides gave the structures before and after it. Those could stop at 0.05 eV/Å, so either may be a shelf and no true minimum.", "top_above_the_reactants_eV": {"covered": {"rev-vdW-DF2": 0.78, "r²SCAN+rVV10": 0.92, "optB88-vdW": 0.74, "RPBE": 0.8, "range": "0.18 eV, 22% of their mean size (0.18 eV without RPBE)"}, "clean": {"rev-vdW-DF2": 0.38, "r²SCAN+rVV10": 0.48, "optB88-vdW": 0.33, "RPBE": 0.33}}, "top_above_the_free_molecule_eV": {"covered": {"rev-vdW-DF2": -0.75, "r²SCAN+rVV10": -0.87, "optB88-vdW": -0.95, "RPBE": 0.79, "range": "1.74 eV, 207% of their mean size (0.20 eV without RPBE)", "signs": "differ, but only by RPBE's"}, "clean": {"rev-vdW-DF2": -1.32, "r²SCAN+rVV10": -1.5, "optB88-vdW": -1.4, "RPBE": -0.03}}, "rise_of_the_top_from_the_clean_face_eV": {"rev-vdW-DF2": 0.58, "r²SCAN+rVV10": 0.63, "optB88-vdW": 0.44, "RPBE": 0.82, "range": "0.38 eV, 62% of their mean size (0.19 eV without RPBE)", "signs": "agree"}, "rates": {"about": "By transition-state theory, at kT/h over the highest in free energy of the top and the two sides, with no tunnelling, diffusion or count of equivalent paths. Where two fragments meet, a constant is per site, and is to be multiplied by both coverages. The adsorbate's atoms vibrate harmonically on a rigid slab, with imaginary modes and those under 50 cm⁻¹ raised to that, which understates the entropy of what is loosely bound. They leave out the layer's own vibrations and the entropy of its arrangements. The products apart have no energy here, so no rise to them is counted.", "°C": [200, 300, 400], "forward": {"rev-vdW-DF2_zero_point_change_to_the_top_eV": -0.17, "rev-vdW-DF2_prefactor_over_the_top_at_300_°C_per_s": "3.3e+13", "log10_rate_constant_per_s": {"rev-vdW-DF2": [6.9, 8.2, 9.1], "r²SCAN+rVV10": [5.4, 7.0, 8.0], "optB88-vdW": [7.3, 8.5, 9.4], "RPBE": [6.7, 8.0, 8.9], "range": [1.9, 1.5, 1.4], "range_without_RPBE": [1.9, 1.5, 1.4]}}, "from_the_gas": {"about": "Of an ideal gas that is trapped at every collision, and then either leaves or takes this step, on 15 sites a nm². It assumes a free way to where the path begins, which may be a ready hole in the layer, so the real chance may be orders of magnitude lower.", "collisions_per_site_and_s_at_10_Pa": [10000.0, 9500.0, 8700.0], "log10_chance_per_collision_if_the_way_in_is_free": {"rev-vdW-DF2": [0.0, 0.0, 0.0], "r²SCAN+rVV10": [0.0, 0.0, 0.0], "optB88-vdW": [0.0, 0.0, 0.0], "RPBE": [-13.0, -11.4, -10.3], "range": [13.0, 11.4, 10.3], "range_without_RPBE": [0.0, 0.0, 0.0]}}}, "in_rev-vdW-DF2": {"apart": {"(CH3)2NNH2*": "N to 1 Rh (×2)", "NH2*": "N to 2 Rh"}, "along_the_path": {"before": {"eV_against_the_top_on_the_structures_mesh": -0.66, "parting_N5–N10_Å": 1.48, "bonded": "N to 1 Rh (×2)"}, "top": {"eV_against_the_top_on_the_structures_mesh": 0.0, "parting_N5–N10_Å": 2.46, "bonded": "N to 1 Rh (×2)"}, "after": {"eV_against_the_top_on_the_structures_mesh": -0.55, "parting_N5–N10_Å": 3.46, "bonded": "N to 1 Rh; N to 2 Rh"}}, "at_the_top": {"bonds_to_the_slab_Å": {"N5–Rh(s)": [1.96], "N10–Rh(s)": [1.94]}, "own_bonds_Å": {"C1–N5": 1.45, "N5–C6": 1.45}, "bader_charge_e": -0.08, "bader_charges_e": {"C1": 0.33, "N5": -0.81, "C6": 0.32, "N10": -0.89}, "work_function_eV": {"the_layer_alone": 5.45, "with_it": 4.96}, "wavenumbers_cm-1": "80i 102 133 162 192 224 252 262 313 315 390 495 525 578 762 896 984 1032 1049 1131 1180 1344 1367 1384 1400 1416 1421 1423 2773 2882 2920 2944 2964 3060 3244 3433", "to_the_nearest_spectators_Å": ["H11–Cl(l) 2.32", "H3–Cl(l) 2.56", "H7–Cl(l) 2.71"], "structure_Å": "C1 0.00 0.00 2.76; H2 0.20 0.89 2.12; H3 0.97 -0.51 2.93; H4 -0.39 0.37 3.72; N5 -0.94 -0.91 2.13; C6 -1.47 -1.88 3.08; H7 -2.36 -2.37 2.68; H8 -0.70 -2.66 3.27; H9 -1.71 -1.39 4.04; N10 -2.60 0.90 1.98; H11 -2.26 1.70 2.53; H12 -3.38 0.41 2.41; Rh(s) -1.02 -1.21 0.20; Rh(s) -2.42 1.05 0.06; Cl(l) -1.05 3.67 2.32; Cl(l) 2.51 -2.29 1.95; Cl(l) -4.92 -2.06 1.86"}}, "doubts": ["The barrier to getting through the layer from the gas has no estimate here, and may be what limits this step."], "run_times": ["a search for a fragment's layers with the learned potential PET-MAD (80 atoms): 1,320 s on 16 vCPUs (AMD EPYC).", "anneals by molecular dynamics, and relaxations with a learned potential, and not DFT (70 atoms): 82 s on one shared H100.", "relaxations with a learned potential, and not DFT (70 atoms): 1 s on one shared H100.", "rev-vdW-DF2 relaxation of a slab in our DFT code, 5 runs (70 atoms): 43 to 363 s each on 16 vCPUs (AMD EPYC, Intel Xeon).", "rev-vdW-DF2 single point on a slab in our DFT code, with a search for lower electronic states, 4 runs (70 to 82 atoms): 23 to 335 s each on 16 vCPUs (AMD EPYC).", "a search for a fragment's poses with the learned potential PET-MAD (76 atoms): 372 s on 16 vCPUs (AMD EPYC).", "a search for a step's saddles with the learned potential PET-MAD, 2 runs (76 to 82 atoms): 1,389 to 1,778 s each on 16 vCPUs (AMD EPYC).", "a search for a fragment's poses among spectators with the learned potential PET-MAD (82 atoms): 497 s on 16 vCPUs (Intel Xeon).", "rev-vdW-DF2 search for a saddle and its ends in our DFT code, with the learned potential PET-MAD choosing the steps (82 atoms): 1,058 s on 16 vCPUs (AMD EPYC).", "r²SCAN+rVV10 single point on a slab in our DFT code, with a search for lower electronic states, 2 runs (70 to 82 atoms): 138 to 517 s each on 16 vCPUs (AMD EPYC, Intel Xeon).", "optB88-vdW single point on a slab in our DFT code, with a search for lower electronic states, 2 runs (70 to 82 atoms): 42 to 198 s each on 16 vCPUs (AMD EPYC, Intel Xeon).", "RPBE single point on a slab in our DFT code, with a search for lower electronic states, 2 runs (70 to 82 atoms): 34 to 158 s each on 16 vCPUs (AMD EPYC, Intel Xeon).", "rev-vdW-DF2 force constants of an adsorbate by finite differences in our DFT code, 2 runs (82 atoms): 859 to 1,892 s each on 16 vCPUs (AMD EPYC, Intel Xeon)."]}